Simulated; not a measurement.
{"material": "amorphous Ti₀.₉Ta₀.₁O₂.₀₅ on 3C-SiC", "family": "amorphous insulators on silicon, germanium and other cubic channels", "design": {"channel": "3C-SiC", "host": "Ti", "guest": "Ta", "share": 0.1, "nitrogen": 0}, "what": "one cell of amorphous Ti₀.₉Ta₀.₁O₂.₀₅", "formula": "Ta4Ti31O72", "method": "Quenched from the melt with the learned potential PET-MAD, which also gave the vibrations, and relaxed with its cell in r²SCAN (our DFT code). The gap with vibrations is from one snapshot, so its difference from the gap at rest is noisy. A gap is at Γ. It passes over one filled level for every 20 anions, and up to as many empty ones that are spread over fewer than ten atoms. Our DFT code is version 0.2.0, and VASP is version 6.6.1, in our patched build r10. PET-MAD gives forces in two ways, as the gradient of its energy and by a quicker direct prediction, which needn't agree with it. This cell was quenched with the gradient, and the glasses in the method's own check against measurements with the direct forces. The optical permittivity is from r²SCAN in VASP.", "check_against_measurements": {"summary": "This method failed its check, against internal photoemission from one group on 12 channels and photoemission from seven groups on silicon. Between channels, a change in the insulator's conduction edge over the channel's valence edge was 0.68 eV off (root mean square), where 0.5 was allowed and predicting no change gives 0.70. A change of insulator was 0.69 eV off for electrons, against 0.64, and 0.87 for holes, against 0.92. Without silica, both were about twice as far off as predicting no change. Against internal photoemission, the conduction edges of insulators other than silica lay 0.5 eV too low on silicon, on average, and 0.5 eV too high on germanium. Barriers for holes were 0.7 eV too high on average, and Al₂O₃'s and HfO₂'s on silicon 0.9 to 2.3 eV too high. Nine of the alloy channels weren't compared, SiGe among them. The channel's gap, which the barrier for electrons subtracts, is unchecked, as are the density, the permittivity and the bonds.", "properties": {}}, "caveats": ["By our own rule, a cell is partly crystallised if its cations' strongest Bragg peak is over half a perfect crystal's. Glassy ones have 0.15 to 0.4 of it, and some lie between.", "The hybrid's gaps of these glasses can miss those of real films by about 2 eV either way. Silica's is 9.9 eV against a measured 8.9 (Afanas'ev and Stesmans, 2000)."], "quench_ps": 13.8, "partly_crystallised": false, "density_g_cm3": 3.565, "optical_permittivity_zz": 4.294, "gap_ev": {"r2scan": 3.449, "hse06": 4.647, "dielectric_dependent_pbe0": 5.246, "dielectric_dependent_pbe0_with_vibrations": 4.78}, "cations": {"Ta": {"anions_around": 6.0, "median_bond_angstrom": 1.966}, "Ti": {"anions_around": 5.032, "median_bond_angstrom": 1.881}}, "largest_force_left_ev_angstrom": 0.034, "structure_from_learned_potential": {"lattice_angstrom": [[11.601, 0.0, 0.0], [0.0, 11.601, 0.0], [0.0, 0.0, 11.601]], "sites_fractional": [["Ti", 0.5315, 0.1927, 0.6562], ["Ta", 0.9187, 0.2056, 0.0235], ["Ti", 0.8829, 0.7584, 0.758], ["O", 0.1293, 0.0209, 0.3897], ["Ti", 0.2498, 0.0215, 0.4997], ["O", 0.1687, 0.665, 0.5659], ["Ti", 0.7795, 0.343, 0.7737], ["O", 0.906, 0.3232, 0.6841], ["O", 0.4193, 0.2986, 0.6235], ["O", 0.1219, 0.98, 0.1451], ["O", 0.9637, 0.0865, 0.7388], ["Ti", 0.818, 0.7114, 0.2778], ["O", 0.7584, 0.4916, 0.5335], ["O", 0.9295, 0.6881, 0.6075], ["O", 0.7042, 0.0302, 0.3212], ["O", 0.2803, 0.2611, 0.0714], ["O", 0.1661, 0.9948, 0.809], ["O", 0.318, 0.1034, 0.6312], ["Ta", 0.4219, 0.5005, 0.2854], ["Ti", 0.23, 0.253, 0.9098], ["Ta", 0.4256, 0.253, 0.158], ["Ti", 0.7014, 0.4233, 0.4005], ["O", 0.7695, 0.9029, 0.0853], ["O", 0.6037, 0.9467, 0.9606], ["Ti", 0.6194, 0.1457, 0.3849], ["O", 0.7793, 0.4712, 0.2768], ["O", 0.4799, 0.6281, 0.2034], ["Ti", 0.1857, 0.1279, 0.1374], ["Ti", 0.3173, 0.0208, 0.7736], ["O", 0.1401, 0.1786, 0.5389], ["O", 0.4936, 0.0933, 0.7745], ["O", 0.7042, 0.1209, 0.8881], ["O", 0.1514, 0.2519, 0.7498], ["O", 0.5143, 0.1886, 0.0394], ["O", 0.5014, 0.1836, 0.2895], ["O", 0.7011, 0.7145, 0.1822], ["Ti", 0.2363, 0.5331, 0.5167], ["O", 0.4812, 0.7582, 0.0152], ["Ti", 0.6552, 0.6305, 0.8301], ["Ti", 0.6202, 0.811, 0.0788], ["O", 0.0878, 0.6598, 0.0685], ["O", 0.3624, 0.5591, 0.4337], ["O", 0.9268, 0.146, 0.5153], ["O", 0.9356, 0.6522, 0.8526], ["Ti", 0.379, 0.7386, 0.8651], ["Ti", 0.0834, 0.7907, 0.5776], ["O", 0.5533, 0.4601, 0.3766], ["O", 0.5436, 0.9057, 0.19], ["O", 0.9463, 0.0607, 0.285], ["O", 0.014, 0.8466, 0.7173], ["Ti", 0.5586, 0.0901, 0.9217], ["O", 0.249, 0.4552, 0.6686], ["O", 0.8321, 0.8918, 0.833], ["O", 0.2224, 0.3658, 0.4798], ["O", 0.897, 0.5027, 0.0447], ["O", 0.3648, 0.9794, 0.4015], ["O", 0.3373, 0.0777, 0.1717], ["O", 0.6564, 0.2707, 0.7052], ["O", 0.8554, 0.2965, 0.9118], ["O", 0.1109, 0.7814, 0.24], ["Ti", 0.4029, 0.9472, 0.2458], ["O", 0.8851, 0.857, 0.2622], ["O", 0.2718, 0.5896, 0.2088], ["Ti", 0.0398, 0.9103, 0.3073], ["Ti", 0.1157, 0.6152, 0.2405], ["Ti", 0.8107, 0.0033, 0.2154], ["O", 0.3393, 0.5866, 0.9744], ["O", 0.2675, 0.795, 0.9921], ["O", 0.7239, 0.4834, 0.8088], ["O", 0.7323, 0.705, 0.7002], ["O", 0.711, 0.2682, 0.4031], ["O", 0.9434, 0.6142, 0.2548], ["Ti", 0.0186, 0.9641, 0.8347], ["Ti", 0.9128, 0.4524, 0.1899], ["Ti", 0.0108, 0.5731, 0.9647], ["O", 0.3154, 0.1251, 0.8967], ["O", 0.7972, 0.1154, 0.1], ["O", 0.2029, 0.9002, 0.5788], ["O", 0.087, 0.1989, 0.0091], ["O", 0.3245, 0.3632, 0.8624], ["O", 0.0403, 0.8591, 0.9578], ["O", 0.5054, 0.6537, 0.8068], ["O", 0.4911, 0.3979, 0.1607], ["O", 0.2732, 0.6601, 0.7817], ["O", 0.0808, 0.452, 0.1936], ["Ti", 0.7887, 0.6411, 0.5599], ["Ti", 0.7756, 0.9863, 0.9491], ["Ta", 0.2561, 0.2918, 0.6231], ["Ti", 0.2662, 0.517, 0.8511], ["O", 0.9295, 0.0501, 0.9516], ["O", 0.7597, 0.7082, 0.4251], ["O", 0.121, 0.4805, 0.901], ["O", 0.5686, 0.1133, 0.5283], ["O", 0.137, 0.5354, 0.3816], ["O", 0.3282, 0.8227, 0.2012], ["Ti", 0.1499, 0.3722, 0.3194], ["Ti", 0.0003, 0.1987, 0.6494], ["O", 0.692, 0.7123, 0.9489], ["O", 0.9144, 0.2973, 0.1569], ["Ti", 0.3667, 0.6894, 0.109], ["O", 0.015, 0.3192, 0.383], ["Ti", 0.0242, 0.1603, 0.3988], ["Ti", 0.1383, 0.8274, 0.0683], ["O", 0.3151, 0.365, 0.2765], ["O", 0.0202, 0.8339, 0.443], ["O", 0.3831, 0.883, 0.7971], ["O", 0.1462, 0.208, 0.2607]]}, "structure_after_r2scan": {"lattice_angstrom": [[11.779, 0.404, 0.047], [0.404, 11.449, -0.232], [0.047, -0.232, 11.621]], "sites_fractional": [["Ti", 0.5334, 0.1911, 0.6572], ["Ta", 0.9154, 0.2071, 0.0281], ["Ti", 0.891, 0.7483, 0.7585], ["O", 0.1237, 0.0174, 0.387], ["Ti", 0.2412, 0.022, 0.4995], ["O", 0.1679, 0.6615, 0.5767], ["Ti", 0.7712, 0.3356, 0.7815], ["O", 0.8968, 0.322, 0.6921], ["O", 0.4128, 0.2863, 0.6175], ["O", 0.1261, 0.9866, 0.1288], ["O", 0.9682, 0.0829, 0.7321], ["Ti", 0.8163, 0.7158, 0.2807], ["O", 0.7594, 0.4961, 0.5254], ["O", 0.9311, 0.6812, 0.6042], ["O", 0.7021, 0.0284, 0.3178], ["O", 0.2717, 0.2714, 0.0696], ["O", 0.1654, 0.9844, 0.8074], ["O", 0.3045, 0.0979, 0.6359], ["Ta", 0.4216, 0.4995, 0.286], ["Ti", 0.2225, 0.2729, 0.9134], ["Ta", 0.4154, 0.2514, 0.1593], ["Ti", 0.7053, 0.4294, 0.3906], ["O", 0.7685, 0.9058, 0.0848], ["O", 0.6072, 0.944, 0.9571], ["Ti", 0.6187, 0.1534, 0.3802], ["O", 0.7835, 0.4901, 0.2755], ["O", 0.4813, 0.6261, 0.2129], ["Ti", 0.1833, 0.1302, 0.1264], ["Ti", 0.3114, 0.0212, 0.7785], ["O", 0.1381, 0.1786, 0.5345], ["O", 0.4879, 0.0934, 0.7701], ["O", 0.6987, 0.1189, 0.8867], ["O", 0.1428, 0.2586, 0.7466], ["O", 0.5014, 0.1847, 0.0329], ["O", 0.4975, 0.1799, 0.2859], ["O", 0.7029, 0.7217, 0.1823], ["Ti", 0.2379, 0.5266, 0.5196], ["O", 0.4836, 0.7552, 0.0207], ["Ti", 0.6578, 0.6354, 0.8251], ["Ti", 0.6241, 0.8149, 0.076], ["O", 0.0899, 0.6554, 0.067], ["O", 0.3606, 0.553, 0.4391], ["O", 0.9298, 0.1551, 0.5132], ["O", 0.9493, 0.639, 0.8493], ["Ti", 0.3812, 0.7375, 0.8706], ["Ti", 0.0848, 0.7939, 0.5776], ["O", 0.5566, 0.4636, 0.3731], ["O", 0.5406, 0.9128, 0.1881], ["O", 0.9432, 0.062, 0.2856], ["O", 0.016, 0.8376, 0.7191], ["Ti", 0.5559, 0.0868, 0.9142], ["O", 0.2482, 0.4533, 0.6701], ["O", 0.8335, 0.8868, 0.8337], ["O", 0.2203, 0.3605, 0.4804], ["O", 0.9097, 0.502, 0.045], ["O", 0.361, 0.9915, 0.4027], ["O", 0.3356, 0.0827, 0.1654], ["O", 0.6488, 0.272, 0.7111], ["O", 0.8429, 0.2961, 0.9215], ["O", 0.1115, 0.7851, 0.2374], ["Ti", 0.4016, 0.9557, 0.2472], ["O", 0.8838, 0.8565, 0.26], ["O", 0.2761, 0.5909, 0.2074], ["Ti", 0.0307, 0.9068, 0.3173], ["Ti", 0.1213, 0.6128, 0.2389], ["Ti", 0.8116, 0.0064, 0.2135], ["O", 0.354, 0.5777, 0.9755], ["O", 0.2681, 0.789, 0.0002], ["O", 0.722, 0.4834, 0.8116], ["O", 0.7394, 0.7046, 0.703], ["O", 0.7133, 0.2709, 0.3861], ["O", 0.9493, 0.6202, 0.2572], ["Ti", 0.0213, 0.9615, 0.8332], ["Ti", 0.9194, 0.4584, 0.1923], ["Ti", 0.0217, 0.5627, 0.9655], ["O", 0.2966, 0.1266, 0.8988], ["O", 0.7978, 0.1206, 0.1026], ["O", 0.1989, 0.8961, 0.5705], ["O", 0.0801, 0.2041, 0.0071], ["O", 0.3323, 0.3503, 0.851], ["O", 0.0406, 0.8527, 0.9518], ["O", 0.5087, 0.654, 0.8038], ["O", 0.4871, 0.3916, 0.1611], ["O", 0.2777, 0.657, 0.7899], ["O", 0.0869, 0.4496, 0.1937], ["Ti", 0.792, 0.645, 0.5561], ["Ti", 0.7767, 0.9877, 0.9504], ["Ta", 0.2508, 0.2867, 0.6246], ["Ti", 0.2805, 0.513, 0.8556], ["O", 0.9266, 0.0509, 0.9479], ["O", 0.7601, 0.7222, 0.4286], ["O", 0.1425, 0.46, 0.9131], ["O", 0.579, 0.1167, 0.5237], ["O", 0.1419, 0.5389, 0.3803], ["O", 0.3337, 0.8275, 0.2085], ["Ti", 0.1498, 0.3703, 0.3226], ["Ti", 0.0009, 0.1993, 0.6513], ["O", 0.6949, 0.7121, 0.9489], ["O", 0.9138, 0.3003, 0.166], ["Ti", 0.3766, 0.6926, 0.1146], ["O", 0.0148, 0.3295, 0.3846], ["Ti", 0.0218, 0.1661, 0.3944], ["Ti", 0.1339, 0.8268, 0.0661], ["O", 0.3156, 0.3632, 0.2783], ["O", 0.009, 0.8347, 0.4478], ["O", 0.3856, 0.883, 0.8104], ["O", 0.1447, 0.2057, 0.2594]]}, "run_times": ["r²SCAN and HSE06 on the channel's crystal in our DFT code (8 atoms): 9 s on 16 vCPUs (AMD EPYC).", "melt and quench of the insulator on the channel with PET-MAD, 10 runs (223 atoms): 997 to 1,566 s each on 16 vCPUs (AMD EPYC).", "r²SCAN relaxation of the stack in our DFT code, 10 runs (223 atoms): 103 to 245 s each on 16 vCPUs (AMD EPYC, Intel Xeon).", "melt, quench and vibrations of the glass with PET-MAD, on its energy's gradient, 6 runs (107 atoms): 3,656 to 4,447 s each on 4 vCPUs (AMD EPYC).", "r²SCAN relaxation of the glass in our DFT code, 6 runs (107 atoms): 217 to 1,549 s each on 16 vCPUs (AMD EPYC, Intel Xeon).", "levels of the glass in our DFT code, once with HSE06 and twice with dielectric-dependent PBE0, 6 runs (107 atoms): 373 to 1,463 s each on 16 vCPUs (AMD EPYC, Intel Xeon)."]}